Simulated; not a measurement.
{"formula": "AgPdZr2F11", "space_group": "C2/m", "property": "vacancy", "of": {"defect": "F vacancy", "charge": 0}, "method": {"name": "r²SCAN supercell, relaxed in a fixed cell", "program": "dft", "known_error": "In 25 pure metals the vacancy's energy was 0.3 eV from the measured one on average and up to 1.1 eV off, and five vacancies other than O's in compounds with a gap were 0.2 to 1.1 eV too low; no alloy or metallic compound was checked, and of magnetic compounds only two oxides, whose O vacancies were 0.3 and 0.9 eV too high."}, "notes": ["Only the neutral defect was calculated, though in a crystal with a gap a charged one may cost less.", "An element's sites are numbered in the order in which the structure lists them.", "The remaining notes are on the crystal's structure and ground state.", "r²SCAN can choose the wrong magnetic order, or give one to a crystal that really has none."], "caution": "The crystal's structure or ground state is in some doubt; see the notes after the results.", "values": {"formation_energy_with_its_atom_put_in_its_element_eV": null, "element_as": null, "change_of_net_moment_muB": null}, "structure": {"cell": {"a": 9.461, "b": 6.992, "c": 7.842, "beta": 116.26}, "sites": [["Ag", "2a", 0, 0, 0], ["Pd", "2c", 0, 0, 0.5], ["Zr", "4i", 0.4931, 0, 0.7638], ["F", "2d", 0, 0.5, 0.5], ["F", "4g", 0, 0.3361, 0], ["F", "4i", 0.2555, 0, 0.6539], ["F", "4i", 0.2767, 0, 0.1078], ["F", "8j", 0.0171, 0.2151, 0.3081]], "relaxed_in": "r²SCAN", "starting_structure": "a measured one from the Crystallography Open Database"}, "ground_state": {"method": "r²SCAN", "program": "dft", "energy_above_hull_meV_per_atom": 22, "magnetic_order": "antiferromagnetic"}, "notes_on_the_results": {"notes": ["Its energy isn't settled. Of the 57 atoms over 5.0 Å away, it moves 1 by more than the 0.5 Å that is allowed. The largest such move is Ag's 0.62 Å, so the supercell may be too small for it, or the crystal unstable. In a supercell of 90 atoms that repeats every 10.5 Å, the calculation gave 3.97 eV for the vacancy on F5, against F₂ molecules. The cell's net moment changed by 1.00 μB. A lone vacancy's energy in this crystal may be very different, so nothing here counts as a value. A learned potential (PET-OMat) gave DFT its first guess.", "The remaining notes are on the crystal's structure and ground state.", "Without a U, the gap in r²SCAN of a compound with moments on an open d shell can be several times too narrow."]}, "run_times": {"this_property": ["The learned potential PET-OMat, relaxations of a supercell with a vacancy (89 atoms, 6 defect positions): 7.2 min on 16 vCPUs (AMD EPYC).", "r²SCAN relaxation in a fixed cell, 14 runs (8 k-points, spin-polarised): from 1.8 min (89 atoms, 9 steps) to 15 min (89 atoms, 25 steps) on 16 vCPUs, summing to 98 min.", "r²SCAN single point, 17 runs (spin-polarised): from 9 s (30 atoms, 36 k-points) to 3.6 min (89 atoms, 12 k-points) on 16 vCPUs, summing to 37 min.", "Together these used 38 vCPU-hours.", "Its runs, timed or not, include those on the perfect crystal, but not any shared ones behind its element's energy."]}}